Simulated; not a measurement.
{"series": "an adatom's exchange into the top layer, as the crystal changes (dopant: Te; its sublattice: anion sites; face: (110); cover: none)", "what_changes": "the crystal", "about": "These values are gathered from the members' own records, and the series may have further members that aren't given here. A pair of members is compared in the methods that have both. The methods disagree on it if two put it in opposite orders, each by more than any stated margin, and it's otherwise too close to tell if one is within that margin. Signs are counted likewise. A percentage is null where the mean size is within the margin. Agreement between methods doesn't show that they're right.", "quantities": [{"quantity": "the barrier from the lowest earlier minimum on the surface to the saddle, in eV", "methods_and_checks": ["Plane-wave PAW DFT on slabs in the DFT code, with no zero-point terms. A learned potential proposed the structures, r²SCAN+rVV10 converged them, and any other method is a single point on those. This sort of step hasn't been checked against measurements. Where 17 of our saddles' energies from the gas were set against experiments, mostly for small molecules on silicon and metals, r²SCAN+rVV10 was off by 0.38 eV on average (70% of their mean size), and too low in 16. On the same structures the error was 0.30 eV (55%) in rev-vdW-DF2, 0.28 eV (51%) in RPBE. RPBE has no dispersion term, so can put a state that dispersion binds, as it does a large adsorbed molecule, far too high. The methods' agreement is therefore also counted without it."], "members": [{"member": "AlAs", "r²SCAN+rVV10": 0.82, "HSE06-D3(BJ)": 0.79, "rev-vdW-DF2": 0.77, "RPBE": 0.8, "ωB97M-V": 0.7}, {"member": "GaAs", "r²SCAN+rVV10": 0.78, "HSE06-D3(BJ)": 0.77, "rev-vdW-DF2": 0.73, "RPBE": 0.77}, {"member": "GaP", "r²SCAN+rVV10": 1.08, "HSE06-D3(BJ)": 1.09, "rev-vdW-DF2": 0.92, "RPBE": 0.96, "ωB97M-V": 1.2}, {"member": "GaSb", "r²SCAN+rVV10": 0.69, "HSE06-D3(BJ)": 0.67, "rev-vdW-DF2": 0.66, "RPBE": 0.71}, {"member": "InAs", "r²SCAN+rVV10": 0.66, "HSE06-D3(BJ)": 0.67, "rev-vdW-DF2": 0.59, "RPBE": 0.62}, {"member": "InP", "r²SCAN+rVV10": 1.04, "HSE06-D3(BJ)": 1.09, "rev-vdW-DF2": 0.9, "RPBE": 0.91}], "agreement": {"margin": 0.03, "all methods but RPBE": {"on_each_member's_sign": {"agree": 6, "disagree": 0}, "on_each_pair's_order": {"agree": 12, "disagree": 0, "too_close_to_tell": 3}}, "all methods": {"on_each_member's_sign": {"agree": 6, "disagree": 0}, "on_each_pair's_order": {"agree": 12, "disagree": 0, "too_close_to_tell": 3}}, "HSE06-D3(BJ) against r²SCAN+rVV10": {"on_each_member's_sign": {"agree": 6, "disagree": 0}, "on_each_pair's_order": {"agree": 12, "disagree": 0, "too_close_to_tell": 3}, "mean_difference": 0.00167, "mean_absolute_difference_as_percent_of_the_mean_size": 2.6, "mean_absolute_difference_in_changes_between_members_as_percent_of_their_mean_size": 16.0}, "rev-vdW-DF2 against r²SCAN+rVV10": {"on_each_member's_sign": {"agree": 6, "disagree": 0}, "on_each_pair's_order": {"agree": 13, "disagree": 0, "too_close_to_tell": 2}, "mean_difference": -0.0833, "mean_absolute_difference_as_percent_of_the_mean_size": 9.9, "mean_absolute_difference_in_changes_between_members_as_percent_of_their_mean_size": 29.5}, "ωB97M-V against r²SCAN+rVV10": {"on_each_member's_sign": {"agree": 2, "disagree": 0}, "on_each_pair's_order": {"agree": 1, "disagree": 0}, "mean_difference": 0.0, "mean_absolute_difference_as_percent_of_the_mean_size": 12.6, "mean_absolute_difference_in_changes_between_members_as_percent_of_their_mean_size": 92.3}, "RPBE against r²SCAN+rVV10": {"on_each_member's_sign": {"agree": 6, "disagree": 0}, "on_each_pair's_order": {"agree": 13, "disagree": 0, "too_close_to_tell": 2}, "mean_difference": -0.05, "mean_absolute_difference_as_percent_of_the_mean_size": 6.7, "mean_absolute_difference_in_changes_between_members_as_percent_of_their_mean_size": 34.5}}}, {"quantity": "the largest rise on the whole way from the reactants to the products, any desorption included, in eV", "methods_and_checks": ["Plane-wave PAW DFT on slabs in the DFT code, with no zero-point terms. A learned potential proposed the structures, r²SCAN+rVV10 converged them, and any other method is a single point on those. This sort of step hasn't been checked against measurements. Where 17 of our saddles' energies from the gas were set against experiments, mostly for small molecules on silicon and metals, r²SCAN+rVV10 was off by 0.38 eV on average (70% of their mean size), and too low in 16. On the same structures the error was 0.30 eV (55%) in rev-vdW-DF2, 0.28 eV (51%) in RPBE. RPBE has no dispersion term, so can put a state that dispersion binds, as it does a large adsorbed molecule, far too high. The methods' agreement is therefore also counted without it."], "members": [{"member": "AlAs", "r²SCAN+rVV10": 0.82, "HSE06-D3(BJ)": 0.79, "rev-vdW-DF2": 0.77, "RPBE": 0.8, "ωB97M-V": 0.7}, {"member": "GaAs", "r²SCAN+rVV10": 0.78, "HSE06-D3(BJ)": 0.77, "rev-vdW-DF2": 0.73, "RPBE": 0.77}, {"member": "GaP", "r²SCAN+rVV10": 1.08, "HSE06-D3(BJ)": 1.09, "rev-vdW-DF2": 0.92, "RPBE": 0.96, "ωB97M-V": 1.2}, {"member": "GaSb", "r²SCAN+rVV10": 0.69, "HSE06-D3(BJ)": 0.67, "rev-vdW-DF2": 0.66, "RPBE": 0.71}, {"member": "InAs", "r²SCAN+rVV10": 0.66, "HSE06-D3(BJ)": 0.67, "rev-vdW-DF2": 0.59, "RPBE": 0.62}, {"member": "InP", "r²SCAN+rVV10": 1.04, "HSE06-D3(BJ)": 1.09, "rev-vdW-DF2": 0.9, "RPBE": 0.91}], "agreement": {"margin": 0.03, "all methods but RPBE": {"on_each_member's_sign": {"agree": 6, "disagree": 0}, "on_each_pair's_order": {"agree": 12, "disagree": 0, "too_close_to_tell": 3}}, "all methods": {"on_each_member's_sign": {"agree": 6, "disagree": 0}, "on_each_pair's_order": {"agree": 12, "disagree": 0, "too_close_to_tell": 3}}, "HSE06-D3(BJ) against r²SCAN+rVV10": {"on_each_member's_sign": {"agree": 6, "disagree": 0}, "on_each_pair's_order": {"agree": 12, "disagree": 0, "too_close_to_tell": 3}, "mean_difference": 0.00167, "mean_absolute_difference_as_percent_of_the_mean_size": 2.6, "mean_absolute_difference_in_changes_between_members_as_percent_of_their_mean_size": 16.0}, "rev-vdW-DF2 against r²SCAN+rVV10": {"on_each_member's_sign": {"agree": 6, "disagree": 0}, "on_each_pair's_order": {"agree": 13, "disagree": 0, "too_close_to_tell": 2}, "mean_difference": -0.0833, "mean_absolute_difference_as_percent_of_the_mean_size": 9.9, "mean_absolute_difference_in_changes_between_members_as_percent_of_their_mean_size": 29.5}, "ωB97M-V against r²SCAN+rVV10": {"on_each_member's_sign": {"agree": 2, "disagree": 0}, "on_each_pair's_order": {"agree": 1, "disagree": 0}, "mean_difference": 0.0, "mean_absolute_difference_as_percent_of_the_mean_size": 12.6, "mean_absolute_difference_in_changes_between_members_as_percent_of_their_mean_size": 92.3}, "RPBE against r²SCAN+rVV10": {"on_each_member's_sign": {"agree": 6, "disagree": 0}, "on_each_pair's_order": {"agree": 13, "disagree": 0, "too_close_to_tell": 2}, "mean_difference": -0.05, "mean_absolute_difference_as_percent_of_the_mean_size": 6.7, "mean_absolute_difference_in_changes_between_members_as_percent_of_their_mean_size": 34.5}}}, {"quantity": "the reaction energy, in eV", "methods_and_checks": ["Plane-wave PAW DFT on slabs in the DFT code, with no zero-point terms. A learned potential proposed the structures, r²SCAN+rVV10 converged them, and any other method is a single point on those. This sort of step hasn't been checked against measurements. Where 17 of our saddles' energies from the gas were set against experiments, mostly for small molecules on silicon and metals, r²SCAN+rVV10 was off by 0.38 eV on average (70% of their mean size), and too low in 16. On the same structures the error was 0.30 eV (55%) in rev-vdW-DF2, 0.28 eV (51%) in RPBE. RPBE has no dispersion term, so can put a state that dispersion binds, as it does a large adsorbed molecule, far too high. The methods' agreement is therefore also counted without it."], "members": [{"member": "AlAs", "r²SCAN+rVV10": 0.03, "HSE06-D3(BJ)": 0.0, "rev-vdW-DF2": 0.03, "RPBE": 0.02, "ωB97M-V": 0.01}, {"member": "GaAs", "r²SCAN+rVV10": 0.12, "HSE06-D3(BJ)": 0.1, "rev-vdW-DF2": 0.07, "RPBE": 0.08}, {"member": "GaP", "r²SCAN+rVV10": 0.26, "HSE06-D3(BJ)": 0.25, "rev-vdW-DF2": 0.22, "RPBE": 0.25, "ωB97M-V": 0.36}, {"member": "GaSb", "r²SCAN+rVV10": -0.27, "HSE06-D3(BJ)": -0.27, "rev-vdW-DF2": -0.33, "RPBE": -0.37}, {"member": "InAs", "r²SCAN+rVV10": 0.14, "HSE06-D3(BJ)": 0.16, "rev-vdW-DF2": 0.06, "RPBE": 0.05}, {"member": "InP", "r²SCAN+rVV10": 0.15, "HSE06-D3(BJ)": 0.17, "rev-vdW-DF2": 0.13, "RPBE": 0.16}], "agreement": {"margin": 0.03, "all methods but RPBE": {"on_each_member's_sign": {"agree": 5, "disagree": 0, "too_close_to_tell": 1}, "on_each_pair's_order": {"agree": 11, "disagree": 0, "too_close_to_tell": 4}}, "all methods": {"on_each_member's_sign": {"agree": 5, "disagree": 0, "too_close_to_tell": 1}, "on_each_pair's_order": {"agree": 11, "disagree": 0, "too_close_to_tell": 4}}, "HSE06-D3(BJ) against r²SCAN+rVV10": {"on_each_member's_sign": {"agree": 5, "disagree": 0, "too_close_to_tell": 1}, "on_each_pair's_order": {"agree": 12, "disagree": 0, "too_close_to_tell": 3}, "mean_difference": -0.00333, "mean_absolute_difference_as_percent_of_the_mean_size": 10.3, "mean_absolute_difference_in_changes_between_members_as_percent_of_their_mean_size": 12.5}, "rev-vdW-DF2 against r²SCAN+rVV10": {"on_each_member's_sign": {"agree": 5, "disagree": 0, "too_close_to_tell": 1}, "on_each_pair's_order": {"agree": 11, "disagree": 0, "too_close_to_tell": 4}, "mean_difference": -0.0417, "mean_absolute_difference_as_percent_of_the_mean_size": 25.8, "mean_absolute_difference_in_changes_between_members_as_percent_of_their_mean_size": 17.5}, "ωB97M-V against r²SCAN+rVV10": {"on_each_member's_sign": {"agree": 1, "disagree": 0, "too_close_to_tell": 1}, "on_each_pair's_order": {"agree": 1, "disagree": 0}, "mean_difference": 0.04, "mean_absolute_difference_as_percent_of_the_mean_size": 41.4, "mean_absolute_difference_in_changes_between_members_as_percent_of_their_mean_size": 52.2}, "RPBE against r²SCAN+rVV10": {"on_each_member's_sign": {"agree": 5, "disagree": 0, "too_close_to_tell": 1}, "on_each_pair's_order": {"agree": 11, "disagree": 0, "too_close_to_tell": 4}, "mean_difference": -0.04, "mean_absolute_difference_as_percent_of_the_mean_size": 26.8, "mean_absolute_difference_in_changes_between_members_as_percent_of_their_mean_size": 27.1}}}]}